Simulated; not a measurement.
{"formula": "BAsSe4", "space_group": "I-4", "property": "spin–orbit splittings at the band edges", "method": {"name": "r²SCAN with spin–orbit coupling", "program": "dft", "known_error": "In our tests on 11 semiconductors with no atom heavier than tellurium, r²SCAN's split-off energies were typically 5% under the measured ones (in Carrier and Wei, arXiv:cond-mat/0403409), while its gaps are usually too narrow, and its spin splittings have had only one test against measurement (Sakano et al., arXiv:1205.3005)."}, "notes": ["The bands, and so the gap, were made self-consistent with spin–orbit coupling, with no atom moved.", "Coordinates of k are in the reciprocal axes of the conventional cell."], "caution": "Some of these results are doubtful; see the notes after them.", "structure": {"cell": {"a": 5.698, "c": 8.806}, "sites": [["B", "2a", 0, 0, 0], ["As", "2c", 0, 0.5, 0.25], ["Se", "8g", 0.2236, 0.2208, 0.113]], "relaxed_in": "r²SCAN+rVV10", "starting_structure": "a calculated one from the Open Quantum Materials Database"}, "values": {"r²SCAN_gap_without_the_coupling_eV": 0.61, "r²SCAN_gap_with_the_coupling_eV": 0.57, "valence_top_at": "near k = (0.01, 0.03, 0)", "conduction_bottom_at": "zone-boundary point k = (0, 0, 1)", "valence_spin_splitting_meV": 28, "valence_spin_splitting_coefficient_α_eV_Å": 0.39, "conduction_spin_splitting_meV": 0, "conduction_spin_splitting_coefficient_α_eV_Å": "under 0.05"}, "ground_state": {"method": "r²SCAN+rVV10", "program": "dft", "energy_above_hull_meV_per_atom": 69, "magnetic_order": "none"}, "notes_on_the_results": {"notes": ["r²SCAN's gap with the coupling, 0.57 eV, is well under HSE06's with spin–orbit coupling, 1.06, which can make the spin splittings many times too large.", "Without the coupling, the valence edge at Γ has three levels within 567 meV. With it, the second pair of levels there lies 490 meV lower than the first, and the third 787 meV lower. The closest fit to one threefold level has a split-off energy of 383 meV. That doesn't count as a value, since levels so far apart may be unrelated, and fit by chance.", "Without the coupling, the conduction edge isn't a threefold level that lies clear of the other bands, so it gets no split-off energy.", "Spins at the valence edge: the band's two branches lie 28 meV apart. The edge lies 0.036 Å⁻¹ from Γ, where time reversal makes them meet, and 5.2 meV higher than the band there. Near Γ they part by 2αk, with a linear coefficient α of 0.39 eV Å across [0 0 1] and next to nothing along it. The spins turn the opposite way to k as k goes round the point, in Dresselhaus's pattern. Their component along any one axis makes up at most 50% of their squared length, with each direction of k weighted by its splitting squared. Rashba's pattern makes up 0% of the spins' squared length, with the same weights.", "Spins at the conduction edge: the band's two branches lie within 1 meV of each other. Near the zone-boundary point k = (0, 0, 1) they have no splitting that is linear in k, or one with a coefficient under 0.05 eV Å. The fit gives about 0.038, which is too small to be resolved here.", "The remaining notes are on the crystal's structure and ground state.", "At its size, the gap in r²SCAN+rVV10 is typically 20 to 40% too narrow, by our tests, and can be under half the real one."]}, "run_times": {"this_property": ["r²SCAN single point, 2 runs (6 atoms): 7 s (4×4×4 k-mesh) and 14 s (300 k-points) on 4 vCPUs (AMD EPYC).", "r²SCAN single point with band energies, 2 runs (6 atoms, 6×6×6 k-mesh): 10 s (bands at 6 k-points) and 18 s (bands at 126 k-points) on 4 vCPUs (AMD EPYC).", "r²SCAN+SOC single point with band energies (6 atoms, 5×5×5 k-mesh, with a search for the band edges over many further k-points): 10 s on 16 vCPUs (AMD EPYC).", "Together these used 5.9 vCPU-minutes."]}}